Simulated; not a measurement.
{"formula": "Cs2MnV2O6Br2", "space_group": "Cmm2", "property": "band gap", "method": {"name": "HSE06, without phonons or spin–orbit coupling", "program": "dft", "known_error": "In our tests on 44 magnetic insulators of 3d metals, HSE06 missed the measured gap, mostly an edge of absorption, by 0.7 eV on average, and was usually too wide."}, "notes": ["Whether the gap is direct is judged in the zone of the magnetic cell, which is twice as large as the crystal's primitive cell and folds its bands.", "Excitations within a partly filled d shell can absorb light far below this gap.", "The remaining notes are on the crystal's structure and ground state.", "r²SCAN+U can choose the wrong magnetic order, or give one to a crystal that really has none."], "structure": {"cell": {"a": 5.671, "b": 17.862, "c": 5.724}, "sites": [["Cs", "4e", 0, 0.3656, 0], ["Mn", "2a", 0, 0, 0.467], ["V", "4e", 0, 0.1999, 0.4943], ["O", "4c", 0.25, 0.25, 0.3833], ["O", "4e", 0, 0.1117, 0.3972], ["O", "4e", 0, 0.2018, 0.7769], ["Br", "2a", 0, 0, 0.9275], ["Br", "2b", 0, 0.5, 0.4745]], "relaxed_in": "r²SCAN+U (U = 1.7 eV on Mn and 1 eV on V)", "starting_structure": "a calculated one from the Materials Project"}, "values": {"band_gap_eV": 3.16, "gap_type": "indirect, but nearly direct", "least_direct_gap_eV": 3.17, "sizes_of_the_largest_moments_within_atomic_spheres_μB": {"Mn": 4.08}}, "ground_state": {"method": "r²SCAN+U", "program": "dft", "energy_above_hull_meV_per_atom": 11, "band_gap_eV": 2.24, "magnetic_order": "antiferromagnetic"}, "run_times": {"this_property": ["HSE06 single point with band energies (26 atoms, 12 k-points, bands at 4 k-points, spin-polarised): 91 s on 16 vCPUs (AMD EPYC)."]}}